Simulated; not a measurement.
{"formula": "Zn2Ge2AsP3", "space_group": "C2", "property": "surface energy and band edges", "of": {"face": "(1 0 0)", "terminations": ["half a plane of AsP, with ZnGe at 1.38 Å beneath it as cut", "half a plane of AsP, with ZnGe at 1.38 Å beneath it as cut"]}, "method": {"name": "r²SCAN on a slab, with HSE06 for the band edges that are marked so", "program": "dft", "known_error": "In our tests on ten faces, ionisation energies were on average 0.4 eV off in HSE06 and 0.8 in r²SCAN, and up to 1.1 and 1.7 too low (MgO), and seven faces' affinities 0.3 and 0.4 eV off on average, and up to 0.9 and 1.2; the surface energy is untested."}, "notes": ["The band edges are the crystal's own, and leave out the face's states in the gap, which either side may hold.", "The cut leaves half of one plane on each side, and a face that ends in a whole plane can have very different values.", "The cut breaks 3.3 Ge–As (2.42 Å), 3.3 Ge–P (2.34 Å), 3.3 Zn–As (2.44 Å) and 3.3 Zn–P (2.35 Å) bonds per nm², for the two new faces together.", "The slab's two sides end in the same planes, but their atoms may lie differently, so its energy and stress are their means, and any pair of numbers has one for each.", "The slab is bare and stoichiometric. A learned potential (PET-OMat) chose its cut and starting positions, from which r²SCAN relaxed it, with its middle held. A reconstruction may have been missed.", "The remaining notes are on the crystal's structure and ground state.", "The gap in r²SCAN is typically 20 to 30% too narrow, by our tests."], "structure": {"cell": {"a": 12.142, "b": 5.493, "c": 5.511, "beta": 116.76}, "sites": [["Zn", "4c", 0.1291, 0, 0.8699], ["Ge", "4c", 0.1263, 0.5134, 0.381], ["As", "2a", 0, 0.2564, 0], ["P", "2b", 0, 0.7553, 0.5], ["P", "4c", 0.2501, 0.2594, 0.7441]], "relaxed_in": "r²SCAN", "starting_structure": "a calculated one from the Open Quantum Materials Database", "slab": {"atoms": 64, "thickness_A": 21.7, "surface_cell": {"a": 5.51, "b": 10.99, "gamma": 90.0}}}, "values": {"mean_surface_energy_J_per_m2": 0.91, "ionisation_energy_eV": [5.38, 5.38], "electron_affinity_eV": [4.04, 4.04], "ionisation_energy_hse06_eV": [5.63, 5.63], "electron_affinity_hse06_eV": [3.83, 3.83], "empty_surface_states_below_conduction_bottom_eV": 0.64, "mean_tensile_surface_stress_averaged_over_directions_N_per_m": 1.2, "outer_atoms_move_out_from_slab_middle_A": [{"As": 0.13, "P": 0.04}, {"As": 0.13, "P": 0.04}]}, "ground_state": {"method": "r²SCAN", "program": "dft", "energy_above_hull_meV_per_atom": 4, "magnetic_order": "none"}, "notes_on_the_results": {"notes": ["Relaxing forms new As–P bonds of 2.38 Å.", "Another cut of this face gives 0.98 J/m²."]}, "run_times": {"this_property": ["The learned potential PET-OMat, first guess at the structure, which DFT may not use (8 atoms): 8 s on 4 vCPUs (Intel Xeon).", "The learned potential PET-OMat, screening and relaxations of candidate slabs, 3 runs (at most 128 atoms): from 65 s (1 face) to 4.4 min (15 faces) on 16 vCPUs (AMD EPYC), summing to 6.6 min.", "r²SCAN single point, 33 runs: from 16 s (48 atoms, 6 k-points, cell with vacuum) to 9.6 min (80 atoms, 54 k-points, cell with vacuum) on 16 vCPUs (Intel Xeon), summing to 52 min.", "r²SCAN single point, 14 runs: from 10 s (8 atoms, 80 k-points) to 2.8 min (48 atoms, 18 k-points, cell with vacuum) on 4 vCPUs (Intel Xeon), summing to 11 min.", "r²SCAN relaxation in a fixed cell, 4 runs (cell with vacuum): from 65 s (24 atoms, 9 k-points, 5 steps) to 3.5 min (48 atoms, 6 k-points, 7 steps) on 4 vCPUs, summing to 6.8 min.", "r²SCAN relaxation in a fixed cell, 11 runs (cell with vacuum): from 30 s (24 atoms, 9 k-points, 7 steps) to 3.8 min (80 atoms, 12 k-points, 7 steps) on 16 vCPUs (Intel Xeon), summing to 19 min.", "r²SCAN single point with band energies, 6 runs (cell with vacuum): from 99 s (40 atoms, 25 k-points, bands at 20 k-points) to 6.0 min (64 atoms, 18 k-points, bands at 22 k-points) on 16 vCPUs (Intel Xeon), summing to 20 min.", "r²SCAN single point with band energies, 2 runs (8 atoms, bands at 1 k-point): 9 s (50 k-points) and 14 s (5×5×5 k-mesh) on 4 vCPUs (Intel Xeon).", "HSE06 single point with band energies (8 atoms, 5×5×5 k-mesh, bands at 4 k-points): 49 s on 16 vCPUs (Intel Xeon).", "HSE06 single point, 7 runs (cell with vacuum): from 82 s (24 atoms, 9 k-points) to 7.5 min (48 atoms, 6 k-points) on 16 vCPUs (Intel Xeon), summing to 23 min.", "Together these used 33 vCPU-hours.", "These runs were for 8 cuts of its faces together."]}}